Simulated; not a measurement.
{"formula": "NaTaN2", "space_group": "R-3m", "property": "Seebeck coefficient against doping and temperature", "of": {"carriers": "holes"}, "method": {"name": "Boltzmann equation at a constant relaxation time, on r²SCAN's bands with spin–orbit coupling", "program": "The DFT code and BoltzTraP2 26.3.1", "known_error": "In our only tests with gaps over 1 eV in r²SCAN, on three oxides and TiCoSb, whose gaps reach 2.2 eV, it fell short of all 14 measured coefficients, typically by a third."}, "notes": ["BoltzTraP2 interpolated the bands from 308 k-points that symmetry leaves distinct, and misses further points near the edges by about 1 meV.", "Each mass is that of one parabolic band with as many holes and the same conductivity or Seebeck coefficient.", "While one sign of carrier conducts, the coefficient depends on how the relaxation time changes with energy, and not on its length. The second set of values has scattering in proportion to the density of states, which in doped crystals missed measurements by more, nearly always falling short, and sometimes had the wrong sign.", "Doping only moves the Fermi level in the static crystal's bands, which is crude at 10²¹ per cm³. Phonon drag and polarons are left out, and whether the crystal can be so doped or so heated isn't calculated.", "The remaining notes are on the crystal's structure and ground state.", "The gap in r²SCAN is typically 20 to 30% too narrow, by our tests."], "caution": "Some of these results are doubtful; see the notes after them.", "values": {"net_doping_per_cm3": [1e+18, 1e+19, 1e+20, 1e+21], "seebeck_coefficient_microvolt_per_K": {"300 K": [487, 293, 123, 67], "600 K": [606, 410, 228, 121], "900 K": [700, 503, 313, 166]}, "seebeck_coefficient_with_scattering_by_density_of_states_microvolt_per_K": {"300 K": [420, 230, 79, -29], "600 K": [520, 324, 140, 3], "900 K": [588, 390, 198, 42]}, "seebeck_coefficient_by_axis_microvolt_per_K": {"a": {"300 K": [487, 293, 123, 60], "600 K": [603, 406, 224, 112], "900 K": [693, 495, 306, 158]}, "c": {"300 K": [442, 249, 121, 206], "600 K": [830, 636, 469, 245], "900 K": [877, 679, 479, 255]}}, "conductivity_over_relaxation_time_1e18_per_ohm_m_s": {"300 K": [0.067, 0.67, 6.2, 45], "600 K": [0.057, 0.57, 5.4, 41], "900 K": [0.046, 0.46, 4.4, 36]}, "conductivity_over_relaxation_time_by_axis_1e18_per_ohm_m_s": {"a": {"300 K": [0.1, 0.99, 9.2, 64], "600 K": [0.084, 0.84, 7.9, 57], "900 K": [0.066, 0.66, 6.3, 49]}, "c": {"300 K": [0.0017, 0.016, 0.096, 6.2], "600 K": [0.0025, 0.026, 0.3, 8.0], "900 K": [0.0056, 0.056, 0.6, 8.8]}}, "undoped_seebeck_coefficient_microvolt_per_K": {"900 K": 118}, "undoped_seebeck_coefficient_with_scattering_by_density_of_states_microvolt_per_K": {"900 K": 387}, "undoped_seebeck_coefficient_by_axis_microvolt_per_K": {"a": {"900 K": 209}, "c": {"900 K": -620}}, "undoped_conductivity_over_relaxation_time_1e18_per_ohm_m_s": {"900 K": 0.00083}, "undoped_conductivity_over_relaxation_time_by_axis_1e18_per_ohm_m_s": {"a": {"900 K": 0.0011}, "c": {"900 K": 0.00028}}, "undoped_carriers_of_each_sign_per_cm3": {"900 K": 1e+16}, "fermi_level_below_the_valence_band_top_eV": {"300 K": [-0.08, -0.02, 0.07, 0.25], "600 K": [-0.22, -0.1, 0.03, 0.22], "900 K": [-0.41, -0.23, -0.04, 0.18]}, "conductivity_mass_in_electron_masses": {"300 K": [0.42, 0.42, 0.46, 0.63], "600 K": [0.49, 0.5, 0.52, 0.7], "900 K": [0.61, 0.62, 0.64, 0.79]}, "seebeck_mass_in_electron_masses": {"300 K": [0.95, 0.96, 1.0, 2.3], "600 K": [1.2, 1.2, 1.3, 2.3], "900 K": [1.7, 1.7, 1.8, 2.4]}, "highest_power_factor_over_relaxation_time_1e10_W_per_m_K2_s": {"300 K": 20, "600 K": 59, "900 K": 99}, "doping_at_that_power_factor_per_cm3": {"300 K": 1e+21, "600 K": 1e+21, "900 K": 1e+21}, "seebeck_coefficient_at_that_power_factor_microvolt_per_K": {"300 K": 67, "600 K": 121, "900 K": 166}, "with_a_coefficient_of_at_least_100_microvolt_per_K": {"highest_power_factor_over_relaxation_time_1e10_W_per_m_K2_s": {"300 K": 9.4}, "doping_at_that_power_factor_per_cm3": {"300 K": 9e+19}, "seebeck_coefficient_at_that_power_factor_microvolt_per_K": {"300 K": 132}}, "gap_of_these_bands_eV": 1.58}, "structure": {"cell": {"a": 3.121, "c": 16.905}, "sites": [["Na", "3a", 0, 0, 0], ["Ta", "3b", 0, 0, 0.5], ["N", "6c", 0, 0, 0.231]], "relaxed_in": "r²SCAN", "starting_structure": "a calculated one from the Materials Project"}, "ground_state": {"method": "r²SCAN", "program": "dft", "energy_above_hull_meV_per_atom": 0, "magnetic_order": "none"}, "notes_on_the_results": {"notes": ["The bands have a gap of 1.58 eV, against a gap of 1.63 eV without spin–orbit coupling.", "Within 0.3 eV of their top, the valence bands have maxima at Γ (one valley), at Γ (one valley, 0.13 eV lower) and at a point near k = (0.13, 0.12, 0.01) (6 valleys, 0.24 eV lower). Here k is in the reciprocal axes of the conventional cell. Valleys with a barrier of under 15 meV between them count as one.", "The undoped values hang on the gap, and the coefficient above all on the assumption that electrons and holes have the same relaxation time. At 900 K they hold only for a perfect crystal, since a real one's defects can outnumber so few carriers. At 300 and 600 K the gap is too wide for the sums to give them.", "The values without an axis are for grains of all orientations side by side. It can conduct under 5% as well along c as it does at best, so the coefficient there is of little use.", "The highest power factor is sought among the dopings of 10¹⁷ to 10²¹ per cm³ that give the coefficient the carriers' own sign, and leave the Fermi level within 0.5 eV of the gap. At 300, 600 and 900 K it is still rising at one of those limits. At 300 K its coefficient is under 100 μV/K in size, so the carriers' own conduction of heat would leave a poor thermoelectric.", "The remaining notes are on the crystal's structure and ground state.", "Learned potentials relaxed some other structures of this formula and put them higher, and DFT didn't calculate them, so one may still be lower."]}, "run_times": {"this_property": ["r²SCAN+SOC single point with band energies, 2 runs (4 atoms, 256 k-points): 7 s (bands at 98 k-points) and 10 s (bands at 75 k-points) on 4 vCPUs (Intel Xeon).", "r²SCAN+SOC single point with band energies (4 atoms, 256 k-points, bands at 175 k-points): 9 s on 16 vCPUs (Intel Xeon).", "BoltzTraP2, band interpolation and Boltzmann transport (4 atoms, 5 bands, 308 irreducible k-points): 14 s on 4 vCPUs (AMD EPYC).", "BoltzTraP2, band interpolation and search for valleys (4 atoms, 5 bands, 308 irreducible k-points): 9 s on 4 vCPUs (AMD EPYC).", "Together these used 5.1 vCPU-minutes."]}}